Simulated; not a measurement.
{"formula": "C24H40O6", "space_group": "P-1", "property": "relaxed structure and formation energy", "method": {"name": "r²SCAN+rVV10", "program": "dft", "known_error": "On molecular and organic crystals with hydrogen in our tests, none with a Hubbard U, it put 14 formation energies 0.1 eV per atom below their measured enthalpies, and made volumes 5% too small, on average. Its competing phases and elements may have used any of our builds. Put on one zero, their energies agreed within 0.13 meV per atom in nine of ten, but about one magnetic run in fifty ended in another state."}, "notes": ["The hull is built from a list of measured and predicted phases of these elements, in the same method. Most of those were relaxed by a learned potential and then loosely by DFT, which in a few left the potential's cell as it was.", "The formation energy leaves out zero-point energy, which matters with so much hydrogen.", "The cohesive energy is relative to free atoms, and not to free molecules.", "An organic compound can lie far above the hull and still keep, since its bonds change only over high barriers.", "The groups are judged by their atoms' distances, and leave out bonds to metals.", "A label such as C1 counts that element's sites, in the structure's order.", "The formation energy is relative to graphite, H₂ molecules and O₂ molecules.", "Our list of phases has no other structure of this formula, so none was compared.", "In a crystal of molecules, the gap in r²SCAN+rVV10 was typically 35 to 45% narrower than by G₀W₀ in our tests."], "values": {"formation_energy_eV_per_atom": -0.287, "energy_above_hull_meV_per_atom": 116, "cohesive_energy_eV_per_atom": 4.51, "band_gap_eV": 4.77, "gap_is_direct": false, "least_direct_gap_eV": 4.87, "density_g_per_cm3": 1.22, "volume_Å3_per_atom": 8.23, "magnetic_order": "none", "covalent_groups_of_non_metals_per_formula_unit": {"C24H40O6": 1}, "dimensions_of_bonding": 0, "is_polar": false, "nearest_neighbours_Å": {"H–O": 0.97, "C–H": 1.09, "C–O": 1.22, "C–C": 1.33}, "neighbours": {"C1 and C5": "2 H at 1.09 Å (107° apart) and 2 C at 1.54 to 1.56 Å (C–C–C 105 to 108°)", "C2, C3, C7 and C12": "3 H at 1.09 Å and 1 C at 1.51 to 1.53 Å", "C4": "4 C at 1.52 to 1.57 Å", "C6": "1 H at 1.09 Å and 3 C (1 at 1.49 and 2 at 1.54 Å)", "C8": "1 O at 1.41 Å and 3 C (1 at 1.52, 1 at 1.54 and 1 at 1.57 Å)", "C9": "2 O at 1.22 and 1.33 Å (124° apart) and 1 C at 1.52 Å", "C10": "1 H at 1.09 Å, 1 O at 1.46 Å and 2 C at 1.51 Å", "C11": "1 H at 1.09 Å and 2 C at 1.33 and 1.49 Å (C–C–C 125°)", "H1, H2, H3, H4, H5, H6, H7, H8, H9, H10, H11, H12, H13, H14, H15, H16, H17, H19 and H20": "1 C at 1.09 Å", "H18": "1 O at 0.97 Å, facing 1 O at 1.93 Å (O–H···O 159°)", "O1": "2 C at 1.33 and 1.46 Å (118° apart)", "O2": "1 H at 0.97 Å and 1 C at 1.41 Å", "O3": "1 C at 1.22 Å"}, "lowest_mixture_of_other_formulas": [{"formula": "CH4", "space_group": "I-43m", "share_of_atoms": 0.5, "formation_energy_eV_per_atom": -0.258, "structure_is_from": "the Materials Project"}, {"formula": "H2O", "space_group": "R-3", "share_of_atoms": 0.257, "formation_energy_eV_per_atom": -1.067, "structure_is_from": "the Materials Project"}, {"formula": "C", "share_of_atoms": 0.243}], "energy_above_that_mixture_meV_per_atom": 116}, "structure": {"cell": {"a": 6.842, "b": 8.743, "c": 10.224, "alpha": 97.28, "beta": 98.84, "gamma": 104.47}, "sites": [["C", "2i", -0.0236, 0.2371, 0.1461], ["C", "2i", 0.0476, 0.4915, 0.7473], ["C", "2i", 0.064, 0.33, 0.4005], ["C", "2i", 0.0697, 0.3812, 0.2638], ["C", "2i", 0.1245, 0.2493, 0.0464], ["C", "2i", 0.2709, 0.4194, 0.0874], ["C", "2i", 0.2958, 0.9476, 0.3626], ["C", "2i", 0.2964, 0.4453, 0.2418], ["C", "2i", 0.3912, 0.6187, 0.3107], ["C", "2i", 0.4474, 0.8943, 0.287], ["C", "2i", 0.4652, 0.4424, 0.0344], ["C", "2i", 0.4804, 0.9766, 0.1681], ["H", "2i", 0.0184, 0.612, 0.3331], ["H", "2i", -0.0447, 0.1237, 0.1835], ["H", "2i", 0.0486, 0.4486, 0.8428], ["H", "2i", 0.0458, 0.2273, 0.9415], ["H", "2i", 0.0962, 0.7083, 0.5873], ["H", "2i", 0.1757, 0.7582, 0.9017], ["H", "2i", 0.1461, 0.429, 0.4822], ["H", "2i", 0.1315, 0.2306, 0.4107], ["H", "2i", 0.1492, 0.9299, 0.2945], ["H", "2i", 0.2072, 0.5423, 0.7389], ["H", "2i", 0.214, 0.1626, 0.0565], ["H", "2i", 0.1914, 0.5054, 0.0533], ["H", "2i", 0.269, 0.8807, 0.4442], ["H", "2i", 0.3565, 0.075, 0.4047], ["H", "2i", 0.3351, 0.9501, 0.0967], ["H", "2i", 0.4084, 0.064, 0.8831], ["H", "2i", 0.4072, 0.0913, 0.6449], ["H", "2i", 0.4518, 0.3754, 0.389], ["H", "2i", 0.4474, 0.6436, 0.9468], ["H", "2i", 0.465, 0.8938, 0.7988], ["O", "2i", 0.3664, 0.7232, 0.2307], ["O", "2i", 0.4226, 0.3515, 0.2913], ["O", "2i", 0.4782, 0.6564, 0.428]], "relaxed_in": "r²SCAN+rVV10", "before_relaxation": {"source": "a measured one from the Crystallography Open Database", "space_group": "P-1", "cell": {"a": 7.222, "b": 8.873, "c": 10.216, "alpha": 97.12, "beta": 97.82, "gamma": 106.88}, "sites": [["C", "2i", 0.0107, 0.2168, 0.1529], ["C", "2i", 0.0385, 0.5224, 0.7567], ["C", "2i", 0.0772, 0.3231, 0.4032], ["C", "2i", 0.0842, 0.3661, 0.2642], ["C", "2i", 0.1356, 0.2456, 0.0453], ["C", "2i", 0.2784, 0.417, 0.0882], ["C", "2i", 0.2847, 0.9323, 0.3609], ["C", "2i", 0.3001, 0.4419, 0.2416], ["C", "2i", 0.3864, 0.615, 0.3109], ["C", "2i", 0.4333, 0.888, 0.2888], ["C", "2i", 0.4669, 0.4446, 0.036], ["C", "2i", 0.4676, 0.9712, 0.1706], ["H", "2i", 0.0149, 0.5741, 0.312], ["H", "2i", 0.022, 0.1216, 0.1906], ["H", "2i", 0.0343, 0.4927, 0.8458], ["H", "2i", 0.052, 0.2347, 0.9572], ["H", "2i", 0.06, 0.7242, 0.5877], ["H", "2i", 0.1291, 0.8025, 0.8859], ["H", "2i", 0.1386, 0.4198, 0.471], ["H", "2i", 0.1487, 0.246, 0.416], ["H", "2i", 0.1596, 0.9059, 0.2986], ["H", "2i", 0.1749, 0.5768, 0.7499], ["H", "2i", 0.2094, 0.1677, 0.038], ["H", "2i", 0.2107, 0.4919, 0.0545], ["H", "2i", 0.2653, 0.8728, 0.4352], ["H", "2i", 0.3317, 0.0473, 0.3962], ["H", "2i", 0.3439, 0.943, 0.1066], ["H", "2i", 0.4346, 0.0623, 0.873], ["H", "2i", 0.4396, 0.0878, 0.6475], ["H", "2i", 0.4471, 0.3749, 0.3743], ["H", "2i", 0.4556, 0.6225, 0.944], ["H", "2i", 0.484, 0.9128, 0.7987], ["O", "2i", 0.3595, 0.7174, 0.2323], ["O", "2i", 0.4234, 0.3555, 0.2901], ["O", "2i", 0.4695, 0.6538, 0.4267]]}}, "measured": ["Measured at 173 K: a = 7.222 Å, b = 8.873 Å, c = 10.216 Å, α = 97.12°, β = 97.82° and γ = 106.88° (Journal of Organic Chemistry, 2012; COD 4027216). The relaxed volume is 5.7% smaller. In the measured cell, the relaxed fractional coordinates put the farthest atom 0.61 Å from its measured place."], "notes_on_the_results": {"notes": ["DFT reaches this structure both by itself and after a learned potential has taken the relaxation's first steps. No distortion of lower symmetry was looked for, except any that an order of spins or orbitals brings, so the crystal may be unstable against one.", "Its volume ends 6% smaller than in the measured structure from which it began. The calculation leaves out thermal and zero-point expansion.", "The strongest bonds, judged by their lengths, form separate C₂₄H₄₀O₆ groups, and the shortest contact between those is H–O at 1.93 Å. Between atoms other than H it is O–O at 2.86 Å.", "No moments survive from a start with parallel spins.", "The band gap is indirect, from the zone-boundary point k = (−0.5, 0.5, 0.5) to Γ. The least direct gap lies at a point near k = (−0.39, 0.12, 0.06). Here k is in the reciprocal axes of the conventional cell."]}, "run_times": {"relaxation_and_ground_state": ["The learned potential PET-MAD, first guess at the structure, which DFT may not use (70 atoms): 85 s on 4 vCPUs (AMD EPYC).", "r²SCAN+rVV10 single point, 2 runs (70 atoms, spin-polarised): 16 s (18 k-points) and 47 s (24 k-points) on 16 vCPUs (Intel Xeon).", "r²SCAN+rVV10 relaxation, 5 runs (70 atoms): from 12 s (24 k-points, 2 steps) to 30 s (72 k-points, 2 steps) on 16 vCPUs, summing to 1.7 min.", "r²SCAN+rVV10 single point with band energies, 3 runs (70 atoms, 24 k-points): from 11 s (bands at 15 k-points) to 20 s (bands at 76 k-points) on 16 vCPUs (AMD EPYC), summing to 46 s.", "Together these used 62 vCPU-minutes."]}}